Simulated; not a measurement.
{"formula": "Co2TiSi", "space_group": "Fm-3m", "property": "core-level shift in X-ray photoemission", "of": {"line": "Ti 2p", "reference": "titanium, in space group 194"}, "method": {"name": "r²SCAN without spin–orbit coupling, with a core electron lifted to the Fermi level on one atom in a supercell of 32 atoms, and the valence electrons relaxed (ΔSCF), with collinear spins in the supercells of both the crystal and the reference. Our own script subtracts the reference crystal's result", "program": "VASP 6.6.1", "known_error": "Our only tests on magnets were ten lines of Fe, Co, Ni, NiO, Co₃Sn₂S₂, CuBi₂O₄ and VN (to which r²SCAN gives moments), of which divalent Cu's lay 1.5 eV below the measured one, and the others from 0.7 below to 0.4 above, while in ionic oxides without moments most lines were about 1 eV too high. Those tests allowed no spin in the references, or in crystals without moments."}, "notes": ["A positive shift is a higher binding energy than the reference's. The initial-state part is from the level's depth in the ground state, and the screening part is positive where the hole is screened less well than in the reference. Satellites, vibrations and surfaces are left out.", "The reference was calculated at its measured structure.", "The remaining notes are on the crystal's structure and ground state.", "r²SCAN can give a metal moments that are too large, or that the real one lacks, and can choose the wrong order."], "structure": {"cell": {"a": 5.714}, "sites": [["Co", "8c", 0.25, 0.25, 0.25], ["Ti", "4a", 0, 0, 0], ["Si", "4b", 0.5, 0.5, 0.5]], "relaxed_in": "r²SCAN", "starting_structure": "a calculated one from the Materials Project"}, "values": {"binding_energy_from_the_fermi_level_eV": 454.28, "binding_energy_shift_eV": 0.48, "initial_state_part_eV": 0.02, "screening_part_eV": 0.46, "counted_from": "the Fermi level", "reference_counted_from": "the Fermi level"}, "ground_state": {"method": "r²SCAN", "program": "our DFT code", "energy_above_hull_meV_per_atom": 0, "magnetic_order": "ferromagnetic"}, "notes_on_the_results": {"notes": ["The spins were started in the crystal's ferromagnetic order. The hole changes its atom's valence moment from 0.1 to 0.7 μB. With the hole, that moment points the other way. A real line then has satellites, and this is the energy of its best screened part.", "In the reference, the hole changes its atom's moment from 0.0 to 2.2 μB, which is part of the screening there.", "The level's depth is from the crystal's own cell, and the screening part from two runs of the supercell with the same settings, with the hole and without. There the hole's atom is a species of its own, and the others may have softer PAW files. In the reference, the hole's atom was started with 2 μB, which lasts only with the hole, and the energy with the hole was minimised directly, since mixing can lose that moment. A first run of the crystal's hole, continued from the ground state, left its atom with under 1 μB, so a second was made in the same way as the reference's. That one is no lower, so the first is taken. The times include both. A moment can lower a hole's energy by tenths of an eV, so this shift shouldn't be set beside one that was calculated without spin. No other start or filling of the orbitals was tried. With the hole, the reference's other atoms take moments of up to 0.4 μB, so its energy may depend somewhat on the supercell's size."]}, "run_times": {"this_property": ["VASP, r²SCAN ground state with its core levels, 2 runs: 37 s (2 atoms, 6,776 k-points) and 1.7 min (4 atoms, 17×17×17 k-mesh, spin-polarised) on 16 vCPUs (AMD EPYC).", "VASP, r²SCAN ΔSCF core-level binding energy from a ground state and a core-hole run, 3 runs (4×4×4 k-mesh, spin-polarised): from 6.8 min (32 atoms) to 47 min (36 atoms) on 16 vCPUs (AMD EPYC), summing to 71 min.", "Together these used 20 vCPU-hours.", "Its runs, timed or not, include those on its reference."]}}